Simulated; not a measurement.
{"series": "IrCl3*, on the clean faces of conductors", "what_changes": "the face", "about": "These values are gathered from the members' own records, and the series may have further members that aren't given here. A pair of members is compared in the methods that have both. The methods disagree on it if two put it in opposite orders, each by more than any stated margin, and it's otherwise too close to tell if one is within that margin. Signs are counted likewise. A percentage is null where the mean size is within the margin. Agreement between methods doesn't show that they're right.", "quantities": [{"quantity": "the energy of IrCl3(g) → IrCl3*, in eV", "methods_and_checks": ["Plane-wave PAW DFT. rev-vdW-DF2 made the structures and vibrations, from starts that learned potentials proposed, and r²SCAN+rVV10, optB88-vdW and RPBE are single points on those structures. optB88-vdW is close kin to rev-vdW-DF2, so their agreement shows little, and RPBE has no dispersion, so it binds large fragments too weakly. A star marks what is adsorbed. Each fragment is alone in its cell on a clean face, where a film that grows is crowded and rough. Energies are electronic, with no zero-point energy unless they say so. Against 9 binding energies of H, O and small molecules on Ru, Rh and Ir, derived from measurements, the mean absolute error was 0.33 eV (29% of the mean size) in rev-vdW-DF2, 0.49 (43%) in r²SCAN+rVV10, 0.33 (29%) in optB88-vdW and 0.29 (25%) in RPBE. In rev-vdW-DF2, all of them were too strong. RPBE's error is mostly that of NH₃ and two alkanes, which it binds too weakly or not at all. In rev-vdW-DF2, 7 differences between them of over 0.2 eV (0.61 on average) were 25% off, and 100% had the right sign. So rev-vdW-DF2 missed our pass mark (0.2 eV and 25%, with differences under 50% off and 85% right in sign). Trends between faces are barely tested. No measured case had a halogen, a precursor or a large ligand, or was on Mo or a compound. In all 26 whole reactions that were checked against tabulated enthalpies (of metal halides, carbonyls and RuO₄), all four methods put the way from the gaseous precursor to the film too far uphill, by a mean 1.6 to 1.9 eV a molecule (47% to 57% of the mean size). Their spread doesn't show this error, and how it's shared among the steps is unknown."], "members": [{"member": "Ir(111)", "rev-vdW-DF2": -4.65, "r²SCAN+rVV10": -4.99, "optB88-vdW": -4.57, "RPBE": -3.06}, {"member": "IrSi(011)", "note": "It is 0.27 eV higher in rev-vdW-DF2 in the lowest pose found with no bond past the usual limit. In DFT 2 of its 6 starts didn't stay whole, and the lowest of those became IrCl* + 2 Cl*, so this minimum may be a high and short-lived one, whose energy is no guide to how strongly the face binds it.", "rev-vdW-DF2": -4.75, "r²SCAN+rVV10": -4.98, "optB88-vdW": -4.71, "RPBE": -3.36}], "agreement": {"margin": 0.05, "all methods but RPBE": {"on_each_member's_sign": {"agree": 2, "disagree": 0}, "on_each_pair's_order": {"agree": 0, "disagree": 0, "too_close_to_tell": 1}}, "all methods": {"on_each_member's_sign": {"agree": 2, "disagree": 0}, "on_each_pair's_order": {"agree": 0, "disagree": 0, "too_close_to_tell": 1}}, "r²SCAN+rVV10 against rev-vdW-DF2": {"on_each_member's_sign": {"agree": 2, "disagree": 0}, "on_each_pair's_order": {"agree": 0, "disagree": 0, "too_close_to_tell": 1}, "mean_difference": -0.285, "mean_absolute_difference_as_percent_of_the_mean_size": 6.1, "mean_absolute_difference_in_changes_between_members_as_percent_of_their_mean_size": 110.0}, "optB88-vdW against rev-vdW-DF2": {"on_each_member's_sign": {"agree": 2, "disagree": 0}, "on_each_pair's_order": {"agree": 1, "disagree": 0}, "mean_difference": 0.06, "mean_absolute_difference_as_percent_of_the_mean_size": 1.3, "mean_absolute_difference_in_changes_between_members_as_percent_of_their_mean_size": 40.0}, "RPBE against rev-vdW-DF2": {"on_each_member's_sign": {"agree": 2, "disagree": 0}, "on_each_pair's_order": {"agree": 1, "disagree": 0}, "mean_difference": 1.49, "mean_absolute_difference_as_percent_of_the_mean_size": 31.7, "mean_absolute_difference_in_changes_between_members_as_percent_of_their_mean_size": 200.0}}}]}